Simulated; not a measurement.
{"material": "amorphous Si₆₄Mg₁₉La₁₇ oxide", "family": "silicate, aluminate and oxynitride glasses", "design": {"Al": 0, "Mg": 19, "Sr": 0, "La": 17, "Y": 0, "Sc": 0, "Ta": 0, "Ti": 0, "nitrogen": 0}, "nominal_atomic_percent": {"Si": 23.49, "Mg": 6.97, "La": 6.24, "O": 63.3}, "method": "A learned potential (a NEP fitted to r²SCAN) cooled 16 melts of about 400 atoms from 3916 K at 7 K/ps in LAMMPS. Anions were kept from pairing in the melts, and any percentage of N in the name is of the anions. The densities and neighbours are the potential's, at 300 K, over the 16 that stayed amorphous. The mean coordination counts the anions around a cation, which lie within 3.2 Å of La, 2.7 Å of Mg and 2.1 Å of Si. The neighbours are counted in the same way. The rest are means over small cells, which the potential quenched faster. r²SCAN in the DFT code relaxed the atoms without spin, in a cell whose volume the potential had set, and HSE06 was run on the result. A gap lies between a cell's highest filled and lowest empty levels at Γ, so tail and defect states count. The formation energy is from the elements' crystals and O₂ and N₂ molecules, with no correction. The quench is many orders of magnitude faster than any real melt's, and the glass has no hydrogen or pores, so a deposited film may be denser or lighter. This composition may crystallise or unmix when it is really melted.", "check_against_measurements": {"summary": "This method's density was compared with 56 measurements on bulk silicate, aluminate and oxynitride glasses, of which 23 were new after the potential's last refit. It was 4% low on average and 11% low at worst, in the only glass with Ta, and a change between two glasses was off by 3.7% (root mean square). Only one glass had Ti, and every one with nitrogen also had Mg, Sr, Sc, Y or La. The number density is the same quantity over the known mean mass, so it has the same errors. No deposited film was compared, and nor was any gap, formation energy or coordination number.", "properties": {"density": {"bar": "met", "least_change_taken_as_resolved": "8%"}, "number density": {"bar": "met", "least_change_taken_as_resolved": "8%"}}}, "density_g_per_cm3": {"mean": 3.173, "standard_error": 0.014}, "atoms_per_nm3": {"mean": 70.535, "standard_error": 0.225}, "mean_coordination": {"mean": 4.634, "standard_error": 0.01}, "formation_energy_ev_per_atom": {"mean": -3.072, "standard_error": 0.012}, "r2scan_gap_ev": {"mean": 4.539, "standard_error": 0.151}, "hse06_gap_ev": {"mean": 5.776, "standard_error": 0.139}, "each_glass_density_g_per_cm3": [3.084, 3.103, 3.169, 3.083, 3.182, 3.223, 3.243, 3.191, 3.188, 3.097, 3.192, 3.145, 3.234, 3.208, 3.258, 3.171], "neighbours": {"La": {"O": {"number": 6.942, "distance_angstrom": 2.569}}, "Mg": {"O": {"number": 4.695, "distance_angstrom": 2.076}}, "Si": {"O": {"number": 4.003, "distance_angstrom": 1.631}}}, "small_cells": {"asked": 6, "relaxed": 6, "with_hse06": 6, "whose_relaxation_ended_early": 0, "with_crystalline_order": 0}, "run_times": ["a learned potential's quench at 7 K/ps in LAMMPS, 4 melts to a run, 4 runs (398 to 403 atoms): 4,221 to 4,402 s each on 4 vCPUs (AMD EPYC).", "a learned potential's quench of 6 small cells in LAMMPS (79 atoms): 237 s on 4 vCPUs (AMD EPYC).", "r²SCAN relaxation, 6 runs (79 to 82 atoms): 26 to 58 s each on 16 vCPUs (AMD EPYC).", "r²SCAN single point, 6 runs (79 to 82 atoms): 7 to 12 s each on 16 vCPUs (AMD EPYC).", "HSE06 single point, 6 runs (79 to 82 atoms): 55 to 89 s each on 16 vCPUs (AMD EPYC, Intel Xeon)."]}